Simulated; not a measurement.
{"formula": "KBiP2S7", "space_group": "P2_1/c", "property": "refractive index and optical absorption", "method": {"name": "r²SCAN with spin–orbit coupling, by independent particles, with the shift that would give HSE06's gap without the coupling, and without excitons, local fields or phonons", "program": "dft", "known_error": "In our tests it missed 15 measured gaps of compounds of Tl, Pb or Bi by 0.4 eV on average, mostly too low, and eight refractive indices were 4% too high."}, "notes": ["Each transition is smeared by 0.1 eV, which limits how well an onset is placed.", "Local fields, which are strong in a molecule or a molecular ion, would lower the index most along its bonds, and can halve the birefringence.", "The remaining notes are on the crystal's structure and ground state.", "Without spin–orbit coupling, the gap in r²SCAN+rVV10 of a compound of Pb, Bi or Po can be far wider than the real one, as it is in PbTe and Bi₂Te₃.", "With spin–orbit coupling a gap in r²SCAN+rVV10 is usually too narrow, so it needn't be nearer the real one than the gap without."], "caution": "The crystal's structure or ground state is in some doubt; see the notes after the results.", "structure": {"cell": {"a": 9.507, "b": 12.283, "c": 9.115, "beta": 90.35}, "sites": [["K", "4e", 0.1151, 0.1911, 0.1267], ["Bi", "4e", 0.3426, 0.639, 0.6204], ["P", "4e", 0.2203, 0.6028, 0.9805], ["P", "4e", 0.319, 0.0372, 0.8008], ["S", "4e", 0.1149, 0.7072, 0.1113], ["S", "4e", 0.1218, 0.5532, 0.7943], ["S", "4e", 0.1651, 0.5295, 0.4263], ["S", "4e", 0.2477, 0.0523, 0.5799], ["S", "4e", 0.3469, 0.1955, 0.8509], ["S", "4e", 0.4067, 0.6728, 0.9293], ["S", "4e", 0.4956, 0.5549, 0.3135]], "relaxed_in": "r²SCAN+rVV10", "starting_structure": "a calculated one from the Materials Project"}, "values": {"refractive_index_at_long_wavelengths": 2.51, "electronic_permittivity": 6.32, "refractive_index_at_589_nm": 2.76, "refractive_index_at_589_nm_by_polarisation": {"at 11° from a": 2.66, "along b": 2.74, "at 11° from c": 2.87}, "birefringence_at_long_wavelengths": 0.132, "birefringence_at_589_nm": 0.209, "abbe_number": null, "onset_of_direct_absorption_at_1_per_μm_eV": 2.66, "onset_above_band_gap_eV": 0.08, "onset_of_direct_absorption_at_10_per_μm_eV": 2.77, "direct_absorption_at_589_nm_per_μm": 0, "efficiency_of_an_ideal_solar_cell_0.5_μm_thick_by_direct_absorption_percent": 9.3}, "ground_state": {"method": "r²SCAN+rVV10", "program": "dft", "energy_above_hull_meV_per_atom": 0, "magnetic_order": "none"}, "notes_on_the_results": {"notes": ["Every transition is moved up by 0.57 eV, which without the coupling would make the least direct gap 3.27 eV, as in HSE06. The coupling narrows r²SCAN's least direct gap by 0.62 eV, to 2.09 eV, which the shift makes 2.66 eV. It narrows r²SCAN's band gap by 0.66 eV, and the same change turns the 3.23 eV in HSE06 into 2.58 eV.", "Up to 10 eV, the mean ε₂, smoothed by 0.1 eV, has peaks of 7.7 at 4.9 eV and 5.9 at 8.8 eV.", "The mean index rises by 0.3491 from 656 to 486 nm, for an Abbe number of 5.0, which doesn't count, since the crystal absorbs at or near those wavelengths.", "Sunlight (AM1.5G) offers 5.3 mA/cm² above the band gap of 2.58 eV, of which a film 500 nm thick on a mirror, with no reflection at its front, absorbs 4.4 by direct transitions. With only the radiative loss of a perfect absorber with that gap, a film's efficiency would be 9.3%.", "Without the coupling, by the same functional and shift, absorption would reach 1 per μm at 3.27 eV, which is 0.04 eV above its band gap of 3.23 eV; the index at 589 nm would be 2.63; the Abbe number would be 11.1; a film's efficiency would be 2.3%.", "The remaining notes are on the crystal's structure and ground state.", "The ground state's band edges weren't searched for again with spin–orbit coupling, so its gap with that may be too wide."]}, "run_times": {"this_property": ["r²SCAN single point, 2 runs (44 atoms): 10 s (12 k-points) and 21 s (36 k-points) on 16 vCPUs (AMD EPYC).", "r²SCAN single point with band energies, 4 runs (44 atoms, 12 k-points): from 15 s (bands at 11 k-points) to 39 s (bands at 56 k-points) on 16 vCPUs, summing to 1.7 min.", "HSE06 single point with band energies (44 atoms, 6 k-points, bands at 9 k-points): 45 s on 32 vCPUs (AMD EPYC).", "r²SCAN+SOC single point with band energies (44 atoms, 12 k-points, with a search for the band edges over many further k-points): 61 s on 16 vCPUs (AMD EPYC).", "r²SCAN+SOC single point with independent-particle optics (44 atoms, 12 k-points, 96-point k-mesh for the optics, 692 bands): 12 min on 16 vCPUs (AMD EPYC).", "r²SCAN single point with independent-particle optics, 2 runs (44 atoms, 346 bands): 63 s (3×3×3 k-mesh, k·p interpolation between the k-points) and 1.9 min (12 k-points, 96-point k-mesh for the optics) on 16 vCPUs (AMD EPYC).", "Together these used 5.3 vCPU-hours."]}}